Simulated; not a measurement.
{"step": "Ir(C2H5)F5* → Ir(C2H4)F5* + H*", "face": "Ir(111)", "about": "Part of a network of reactions for the thermal atomic layer deposition of Ir on itself. The slab was cut from the crystal at rev-vdW-DF2's lattice (a = 3.859 Å), and is 11.1 Å thick, with its lowest 67% of atoms held. In rev-vdW-DF2's tests of this slab with Cl, CO and an adatom, a finer k-mesh than the energies' moved an energy of adsorption by up to 0.02 eV (1.0%), a wider cell (where the site was the same) by 0.05 eV (2.3%), and more held layers by 0.06 eV (2.9%), where the percentages are of those energies' mean size.", "method": "Plane-wave PAW DFT in our DFT code. rev-vdW-DF2 made the structures and vibrations, from starts that learned potentials proposed, and r²SCAN+rVV10, optB88-vdW and RPBE are single points on those structures. optB88-vdW is close kin to rev-vdW-DF2, so their agreement shows little, and RPBE has no dispersion, so it binds large fragments too weakly. A star marks what is adsorbed. Each fragment is alone in its cell on a clean face, where a film that grows is crowded and rough. Energies are electronic, with no zero-point energy unless they say so. The slab is Ir96, with its lowest 64 atoms held, in a cell of 1.03 nm² by 30 Å, with a dipole correction. Its k-mesh is 2×2 shifted for structures and 3×3 shifted for energies, which are extrapolated from a Gaussian smearing of 0.2 eV. Each energy had a search for lower electronic states. rev-vdW-DF2's also tested for a magnet, and the other methods have spin only where it found one. Wavenumbers are with the slab held still, so by the reduced mass the stretch of a bond to one of its atoms is too low, by up to about half where that atom is much the lighter. Reactants and products are each at their lowest found, and apart, from runs that aren't among those timed here. Atoms count as bonded within 1.22 times the sum of their covalent radii plus 0.1 Å, and hollows of different stacking aren't told apart.", "search": "The learned potential PET-MAD began 18 scans and 40 guesses with the bonds half made, and refined the lowest, which it also tried at 24 other places. Another learned potential climbed from 32 copies of the lowest tops. DFT tried 3 of the lowest paths, and a lower one may exist. Moves between sites and conformers are taken to be faster than the step. One calculator jumped between all these structures, which is the likely cause of any warning on its trajectory's energy.", "known_errors": ["Against 15 barriers of small molecules on Ru, Rh, Ir and NiAl, derived from measurements (three are those of functionals that match molecular beams, one of them RPBE), the mean absolute error was 0.41 eV (46% of the mean size) in rev-vdW-DF2, 0.50 (55%) in r²SCAN+rVV10, 0.35 (39%) in optB88-vdW and 0.16 (18%) in RPBE. On average rev-vdW-DF2 put the 7 from the gas 0.56 eV (77%) too low, the 5 splittings on the surface 0.29 eV (31%) too low and the 3 recombinations 0.28 eV (22%) too high. In rev-vdW-DF2, 29 differences between them of over 0.2 eV (0.87 on average) were 58% off, and 86% had the right sign. So rev-vdW-DF2 missed our pass mark (0.2 eV and 25%, with differences under 50% off and 85% right in sign). RPBE met it. Trends between faces are barely tested. No measured case had a halogen, a precursor or a large ligand, or was on Mo or a silicide.", "In all 26 whole reactions that were checked against tabulated enthalpies (of metal halides, carbonyls and RuO₄), all four methods put the way from the gaseous precursor to the film too far uphill, by a mean 1.6 to 1.9 eV a molecule (47% to 57% of the mean size). Their spread doesn't show this error, and how it's shared among the steps is unknown.", "A random 162 steps were searched again on PET-MAD alone, about three times as hard and from another seed. In rev-vdW-DF2 its top was over 0.1 eV lower (about 14% of a typical barrier) in 24, and that much higher in 11. Only 10 of the lower ones were converged saddles that lead to the products, and those were at most 0.5 eV lower.", "As a test of the program alone, VASP made r²SCAN+rVV10 single points on the same structures for 1099 steps of smaller fragments without spin. Its barriers differed from our DFT code's by a mean 0.004 eV (0.6% of their mean size), and by at most 0.03."], "outcome": "The top is a saddle that was converged on DFT's forces, with a negative curvature along its mode. DFT relaxations from its two sides gave the structures before and after it. Those could stop at 0.05 eV/Å, so either may be a shelf and no true minimum.", "top_above_the_reactants_eV": {"rev-vdW-DF2": 0.9, "r²SCAN+rVV10": 0.82, "optB88-vdW": 1.0, "RPBE": 1.28, "range": "0.46 eV, 46% of their mean size (0.18 eV without RPBE)"}, "reaction_energy_eV": {"rev-vdW-DF2": -0.38, "r²SCAN+rVV10": -0.4, "optB88-vdW": -0.32, "RPBE": -0.25, "range": "0.15 eV, 44% of their mean size (0.08 eV without RPBE)", "signs": "agree"}, "rates": {"about": "By transition-state theory, at kT/h over the highest in free energy of the top and the two sides, with no tunnelling, diffusion or count of equivalent paths. Where two fragments meet, a constant is per site, and is to be multiplied by both coverages. The adsorbate's atoms vibrate harmonically on a rigid slab, with imaginary modes and those under 50 cm⁻¹ raised to that, which understates the entropy of what is loosely bound.", "°C": [200, 300, 400], "forward": {"rev-vdW-DF2_zero_point_change_to_the_top_eV": -0.14, "rev-vdW-DF2_prefactor_over_the_top_at_300_°C_per_s": "1.2e+12", "log10_rate_constant_per_s": {"rev-vdW-DF2": [3.9, 5.4, 6.4], "r²SCAN+rVV10": [4.8, 6.1, 7.0], "optB88-vdW": [2.9, 4.5, 5.7], "RPBE": [0.0, 2.1, 3.6], "range": [4.8, 4.0, 3.4], "range_without_RPBE": [1.9, 1.6, 1.3]}}, "backward": {"rev-vdW-DF2_zero_point_change_to_the_top_eV": -0.07, "rev-vdW-DF2_prefactor_over_the_top_at_300_°C_per_s": "4.3e+12", "log10_rate_constant_per_s": {"rev-vdW-DF2": [-0.3, 2.0, 3.6], "r²SCAN+rVV10": [0.3, 2.5, 4.0], "optB88-vdW": [-0.8, 1.6, 3.3], "RPBE": [-2.9, -0.1, 1.8], "range": [3.2, 2.6, 2.2], "range_without_RPBE": [1.1, 0.9, 0.7]}}}, "in_rev-vdW-DF2": {"apart": {"Ir(C2H5)F5*": "F to 1 Ir (×3)", "Ir(C2H4)F5*": "F to 1 Ir (×3)", "H*": "H to 1 Ir"}, "along_the_path": {"before": {"eV_against_the_top_on_the_structures_mesh": -0.89, "parting_C5–H8_Å": 1.11, "bonded": "F to 1 Ir (×3)"}, "top": {"eV_against_the_top_on_the_structures_mesh": 0.0, "parting_C5–H8_Å": 1.62, "bonded": "C to 1 Ir; H to 1 Ir; F to 1 Ir (×3)"}, "after": {"eV_against_the_top_on_the_structures_mesh": -0.37, "parting_C5–H8_Å": 2.47, "bonded": "C to 1 Ir; H to 3 Ir; F to 1 Ir (×3)"}}, "at_the_top": {"bonds_to_the_slab_Å": {"C5–Ir(s)": [2.33], "H8–Ir(s)": [1.62], "F10–Ir(s)": [2.1], "F11–Ir(s)": [2.04], "F13–Ir(s)": [2.1]}, "own_bonds_Å": {"Ir1–C2": 2.03, "C2–C5": 1.52, "Ir1–F9": 1.89, "Ir1–F10": 2.01, "Ir1–F12": 1.89, "Ir1–F13": 2.0}, "bader_charge_e": -1.05, "bader_charges_e": {"Ir1": 1.68, "C2": -0.05, "C5": -0.1, "F9": -0.53, "F10": -0.6, "F11": -0.61, "F12": -0.52, "F13": -0.6}, "work_function_eV": {"clean": 5.75, "with_it": 6.46}, "d_band_centre_of_the_bonded_atoms_when_clean_eV": -2.13, "moment_of_the_cell_μB": 1.03, "largest_move_of_a_slab_atom_Å": 0.22, "wavenumbers_cm-1": "779i 41 44 70 79 117 126 143 156 180 213 215 218 247 295 307 325 338 366 394 457 472 547 596 624 732 810 945 1010 1054 1123 1215 1367 1380 2034 2914 2945 2980 3007", "structure_Å": "Ir1 0.00 0.00 3.38; C2 1.81 -0.88 3.63; H3 2.53 -0.06 3.80; H4 1.73 -1.49 4.54; C5 2.24 -1.82 2.51; H6 3.25 -2.22 2.72; H7 1.54 -2.66 2.41; H8 2.80 -0.62 1.57; F9 0.40 1.35 4.65; F10 -0.51 -1.47 2.11; F11 -1.78 0.98 2.10; F12 -0.91 -1.04 4.67; F13 0.99 1.17 2.10; Ir(s) 2.31 -1.38 0.22; Ir(s) -0.46 -1.40 0.01; Ir(s) -1.84 1.02 0.07; Ir(s) 0.93 1.04 0.00"}}, "notes": ["Past the top further bonds part, to give Ir(C2H4)F4* + F* + H*, so the path doesn't end at the equation's products, and any backward rate follows only from detailed balance."], "run_times": ["a search for a fragment's poses with the learned potential PET-MAD (109 atoms): 898 s on 16 vCPUs (AMD EPYC).", "a search for a step's saddles with the learned potential PET-MAD (109 atoms): 1,344 s on 16 vCPUs (Intel Xeon).", "rev-vdW-DF2 search for a saddle and its ends in our DFT code, with the learned potential PET-MAD choosing the steps (109 atoms): 9,655 s on 16 vCPUs (Intel Xeon).", "rev-vdW-DF2 relaxation of a slab in our DFT code (96 atoms): 58 s on 16 vCPUs (AMD EPYC).", "rev-vdW-DF2 single point on a slab in our DFT code, with a search for lower electronic states, 2 runs (96 atoms): 37 to 456 s each on 16 vCPUs (AMD EPYC).", "r²SCAN+rVV10 single point on a slab in our DFT code, with a search for lower electronic states (96 atoms): 276 s on 16 vCPUs (AMD EPYC).", "optB88-vdW single point on a slab in our DFT code, with a search for lower electronic states (96 atoms): 70 s on 16 vCPUs (AMD EPYC).", "RPBE single point on a slab in our DFT code, with a search for lower electronic states (96 atoms): 52 s on 16 vCPUs (AMD EPYC).", "searches for saddles and their ends with a learned potential, and not DFT (109 atoms): 14 s on one shared H100.", "rev-vdW-DF2 single point on a slab in our DFT code, with a search for lower electronic states (109 atoms): 571 s on 32 vCPUs (AMD EPYC).", "r²SCAN+rVV10 single point on a slab in our DFT code, with a search for lower electronic states (109 atoms): 3,756 s on 32 vCPUs (Intel Xeon).", "optB88-vdW single point on a slab in our DFT code, with a search for lower electronic states (109 atoms): 904 s on 32 vCPUs (Intel Xeon).", "RPBE single point on a slab in our DFT code, with a search for lower electronic states (109 atoms): 404 s on 32 vCPUs (AMD EPYC).", "rev-vdW-DF2 force constants of an adsorbate by finite differences in our DFT code, 3 runs (109 atoms): 1,215 to 1,733 s each on 16 vCPUs (AMD EPYC, Intel Xeon)."]}